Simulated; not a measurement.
{"material": "amorphous SiO₂/largely crystalline HfO₂ with an oxide layer of 50% Ba and 50% Tl, at 10.9×10¹⁴ cations/cm²", "family": "thinner and thicker dipole layers between amorphous silica and largely crystalline hafnia", "design": {"dopant": "Tl", "codopant": "Ba", "share": 50, "cations": 12}, "added_cations_1e14_per_cm2": {"Ba": 5.44, "Tl": 5.44}, "method": "Learned potentials made this structure. NEP89 quenched the two films, and PET-MAD relaxed them, and then, with every mass set to 25 u, melted the middle of the stack at 5000 K, held it at 3200 K for 4.5 ps, cooled it to 1400 K in 9 ps and then to 100 K, and relaxed it. r²SCAN at 500 eV (PAW, Γ point, dipole correction) then relaxed it for up to 12 steps, towards 0.12 eV/Å. Atoms tagged 0 stayed where the potentials put them, and those tagged 2 moved as one body. The undoped stacks' and crystalline oxides' values were calculated beforehand in the DFT code, with the same PAW files. A threshold shift is the vacuum step of a blank, which is the same stack with a layer of HfO₂, less this stack's. The blank's layer has as many cations as this one. What HSE06 adds to the blank is taken from a blank with eight. No cell was tested for whether bonds still join the silica to the hafnia.", "check_against_measurements": "At this dose the method failed its check. With La, Al and Y, mean shifts from the blank were 0.37 V off, where predicting no shift gives 0.29, though the three came out in the measured order. From the stack with no layer, which wasn't the check's zero, they were 0.20 V off. The measured values were interpolated or scaled from other doses, and the other elements and quantities are unchecked at this one. No measured shift was compared for Ba. No measured shift was compared for Tl.", "limits": "There is no silicon channel, gate metal or fixed charge, and the layer was put at the interface by hand. The potentials have no explicit long-range electrostatics. PET-MAD's energies favour large dipoles more than r²SCAN's do, so it probably exaggerates differences between layers. The slab's free faces can set its gap. The melt's height is fixed by an assumed volume for each oxide, which the added thickness mostly repeats.", "note": "This is one small glass. Its step scatters from glass to glass by 0.6 to 1.2 V, depending on the layer, so only the mean of many is a prediction. A state's shares are as the DFT code divides it among the atoms, and another division would give other shares.", "zero_of_the_shifts": "The blank only adds HfO₂ to HfO₂, which should shift nothing, yet its vacuum step lies 0.41 ± 0.05 V from that of the stack with no layer, for an unknown cause. So the zero of these shifts is unsure by about that much, and those from the blank were mostly more negative than the measured ones.", "threshold_shift_of_all_cells_V": {"mean": -1.543, "standard_error": 0.081, "cells": 124, "mean_from_the_stack_with_no_layer": -1.138}, "r2SCAN": {"vacuum_step_hafnia_less_silica_eV": 0.031, "slab_gap_eV": 2.315, "highest_filled_state_shares": {"Si": 0.0, "O": 0.62, "Hf": 0.03, "Ba": 0.01, "Tl": 0.34}, "lowest_empty_state_shares": {"Si": 0.01, "O": 0.31, "Hf": 0.02, "Ba": 0.07, "Tl": 0.59}, "threshold_shift_V": -1.46, "largest_force_left_eV_per_angstrom": 0.084, "dopants": {"Ba": {"effective_coordination_number": 5.24, "oxygen_bond_angstrom": 2.682, "share_of_its_oxygens_on_Si": 0.35, "share_of_its_oxygens_on_Hf": 0.69}, "Tl": {"effective_coordination_number": 3.12, "oxygen_bond_angstrom": 2.472, "share_of_its_oxygens_on_Si": 0.23, "share_of_its_oxygens_on_Hf": 0.69}}, "Si_O_Si_bridges": 43, "oxygens_on_one_Si": 8, "O_O_bonds": 0}, "structure_from_the_learned_potentials": {"cell_angstrom": [10.5, 10.5, 31.0], "elements": "Si Si O O O Si O Si Si O O Si O O Si O O O O O O Si O O Si Si Si Si O O O Si O O O O Si O Si O O O O O Si O O O Si O O Si O Si O O Si O O O Si O Si O O O O O Si O Si O O O O Hf O Hf O Hf O O Hf O Hf Hf O O Hf O O O Hf O Hf O Hf O O O Hf O Hf O Hf Hf O Hf O O O O O O O O O O O O Hf O O O O Hf Hf O O Hf O O O Hf Hf Hf O Hf O O Hf O O O Ba Tl O O O O Tl Ba Ba O O Tl O Ba Tl Tl Tl O Ba Ba O", "tags": "011011000100011110110110101111011001110111111100100100111010000011000100212111112222122221121212211111221112212111212121221212121222212221112211111111111111111111111", "positions_angstrom": [[5.265, 9.789, 6.262], [7.566, 5.763, 9.35], [1.606, 9.034, 14.192], [4.364, 3.748, 6.667], [8.637, 5.181, 10.451], [1.481, 4.974, 12.722], [2.082, 4.79, 7.318], [4.171, 7.804, 8.276], [0.012, 1.104, 6.989], [5.519, 1.008, 11.318], [4.382, 6.175, 7.995], [0.307, 8.926, 5.998], [2.952, 1.602, 7.472], [9.722, 2.83, 11.028], [9.151, 9.148, 11.174], [5.712, 0.451, 13.97], [5.167, 8.105, 12.09], [5.263, 8.869, 7.64], [0.92, 4.053, 13.874], [7.416, 2.365, 10.089], [6.665, 4.502, 8.788], [3.899, 8.759, 11.29], [1.774, 2.92, 9.232], [0.81, 10.486, 6.101], [8.481, 1.793, 11.151], [8.231, 9.89, 6.234], [1.271, 8.159, 12.894], [6.674, 7.43, 11.795], [3.092, 4.582, 12.398], [9.092, 0.283, 11.0], [0.596, 0.721, 8.487], [6.07, 1.476, 12.834], [0.955, 2.057, 18.503], [3.448, 6.298, 5.626], [4.139, 8.991, 5.336], [6.977, 6.537, 13.064], [3.936, 0.604, 11.096], [7.693, 1.789, 12.613], [2.056, 1.378, 8.805], [1.253, 6.556, 13.184], [9.402, 8.344, 9.8], [2.429, 8.336, 11.778], [6.685, 6.788, 10.276], [5.202, 2.894, 13.136], [10.013, 4.32, 10.389], [3.245, 1.989, 11.771], [1.498, 8.148, 5.207], [10.365, 4.466, 8.794], [0.805, 0.82, 17.457], [6.758, 9.815, 5.576], [2.825, 8.132, 7.417], [6.131, 3.247, 9.646], [8.307, 6.558, 8.087], [2.994, 7.885, 5.81], [4.018, 8.118, 9.818], [3.009, 0.509, 9.754], [4.118, 3.399, 11.993], [8.932, 0.849, 6.626], [10.327, 8.754, 12.267], [9.318, 9.075, 5.308], [3.603, 5.219, 6.887], [0.397, 2.699, 6.879], [4.455, 2.186, 7.274], [5.073, 0.924, 6.437], [5.08, 3.816, 10.755], [0.691, 4.94, 11.284], [5.297, 2.321, 8.673], [10.45, 8.149, 7.416], [1.056, 3.74, 7.987], [7.713, 8.724, 11.783], [9.045, 8.014, 8.245], [8.076, 9.159, 7.668], [2.013, 5.695, 25.734], [2.223, 4.816, 17.897], [9.008, 5.695, 25.73], [9.256, 8.479, 20.694], [7.058, 4.613, 19.785], [3.921, 5.7, 21.689], [0.458, 4.309, 20.076], [7.159, 0.475, 21.521], [9.002, 2.885, 25.79], [2.007, 0.444, 25.74], [0.259, 1.736, 25.368], [0.263, 0.483, 23.784], [3.675, 6.261, 18.228], [9.015, 9.574, 24.27], [9.013, 0.446, 25.741], [0.259, 3.209, 23.981], [3.76, 6.984, 25.366], [0.06, 8.369, 16.234], [5.817, 6.84, 21.482], [5.51, 8.134, 25.793], [7.29, 5.345, 21.628], [5.506, 0.444, 25.726], [2.247, 3.353, 19.367], [7.268, 0.477, 23.784], [2.011, 4.322, 24.262], [3.816, 2.415, 18.476], [2.177, 9.839, 21.951], [3.682, 9.675, 15.958], [5.445, 3.308, 19.278], [5.399, 9.773, 22.122], [9.006, 4.32, 24.264], [7.246, 5.731, 23.784], [0.164, 5.565, 21.589], [3.758, 0.645, 21.585], [2.035, 7.62, 18.335], [5.503, 4.324, 24.266], [2.013, 2.887, 25.791], [8.787, 6.726, 21.556], [2.01, 8.137, 25.792], [8.842, 7.555, 18.933], [0.636, 7.418, 20.87], [5.5, 1.634, 20.764], [7.265, 8.455, 23.981], [7.152, 9.424, 20.141], [5.506, 5.692, 25.744], [8.844, 9.811, 22.165], [3.748, 0.475, 23.779], [9.038, 4.319, 22.169], [5.511, 9.566, 24.263], [5.503, 2.885, 25.791], [2.06, 4.921, 22.156], [3.761, 8.451, 23.973], [5.279, 7.689, 18.519], [3.755, 1.735, 25.36], [2.095, 8.553, 16.442], [3.757, 3.199, 23.965], [8.298, 1.713, 20.642], [7.26, 6.984, 25.368], [0.263, 8.455, 23.971], [0.265, 5.732, 23.779], [7.253, 3.205, 23.971], [1.897, 8.879, 20.001], [0.263, 6.988, 25.362], [2.012, 9.573, 24.264], [3.765, 5.728, 23.782], [5.322, 8.424, 20.412], [3.835, 9.871, 19.935], [3.362, 6.895, 16.279], [7.256, 1.738, 25.362], [9.015, 8.134, 25.793], [5.486, 4.41, 22.17], [3.856, 4.683, 19.958], [9.491, 10.445, 14.707], [0.065, 6.046, 17.567], [5.087, 4.859, 17.709], [3.448, 7.308, 20.525], [2.614, 2.154, 21.026], [1.758, 10.07, 17.933], [8.938, 5.521, 14.211], [8.949, 2.98, 18.632], [0.139, 1.49, 21.522], [6.54, 2.427, 17.898], [7.434, 9.453, 16.064], [6.199, 3.675, 15.876], [0.101, 9.765, 19.955], [5.54, 8.226, 14.918], [7.096, 6.248, 17.697], [8.866, 9.073, 17.535], [2.86, 4.138, 15.733], [9.663, 0.587, 17.406], [2.972, 0.927, 14.355], [5.196, 0.2, 17.744], [1.121, 1.175, 15.911]]}, "structure_after_r2SCAN": {"cell_angstrom": [10.5, 10.5, 31.0], "elements": "Si Si O O O Si O Si Si O O Si O O Si O O O O O O Si O O Si Si Si Si O O O Si O O O O Si O Si O O O O O Si O O O Si O O Si O Si O O Si O O O Si O Si O O O O O Si O Si O O O O Hf O Hf O Hf O O Hf O Hf Hf O O Hf O O O Hf O Hf O Hf O O O Hf O Hf O Hf Hf O Hf O O O O O O O O O O O O Hf O O O O Hf Hf O O Hf O O O Hf Hf Hf O Hf O O Hf O O O Ba Tl O O O O Tl Ba Ba O O Tl O Ba Tl Tl Tl O Ba Ba O", "tags": "011011000100011110110110101111011001110111111100100100111010000011000100212111112222122221121212211111221112212111212121221212121222212221112211111111111111111111111", "positions_angstrom": [[5.265, 9.789, 6.262], [7.569, 5.763, 9.355], [1.481, 8.926, 14.282], [4.364, 3.748, 6.667], [8.637, 5.174, 10.452], [1.436, 4.912, 12.726], [2.082, 4.79, 7.318], [4.171, 7.804, 8.276], [0.012, 1.104, 6.989], [5.502, 0.956, 11.304], [4.382, 6.175, 7.995], [0.307, 8.926, 5.998], [2.952, 1.602, 7.472], [9.685, 2.811, 11.028], [9.164, 9.128, 11.178], [5.593, 0.358, 13.934], [5.192, 8.112, 12.08], [5.263, 8.869, 7.64], [0.791, 3.991, 13.829], [7.378, 2.362, 10.124], [6.665, 4.502, 8.788], [3.902, 8.739, 11.305], [1.782, 2.92, 9.225], [0.81, 10.486, 6.101], [8.449, 1.761, 11.17], [8.231, 9.89, 6.234], [1.247, 8.098, 12.942], [6.688, 7.41, 11.814], [3.058, 4.51, 12.448], [9.074, 0.26, 10.982], [0.596, 0.721, 8.487], [6.02, 1.401, 12.842], [0.614, 1.984, 18.499], [3.448, 6.298, 5.626], [4.139, 8.991, 5.336], [6.95, 6.477, 13.056], [3.92, 0.574, 11.11], [7.652, 1.709, 12.626], [2.056, 1.378, 8.805], [1.236, 6.494, 13.167], [9.398, 8.339, 9.793], [2.482, 8.319, 11.907], [6.694, 6.797, 10.273], [5.221, 2.854, 13.129], [10.005, 4.296, 10.387], [3.231, 1.925, 11.826], [1.498, 8.148, 5.207], [10.365, 4.466, 8.794], [0.481, 0.692, 17.518], [6.758, 9.815, 5.576], [2.825, 8.132, 7.417], [6.111, 3.255, 9.66], [8.307, 6.558, 8.087], [2.994, 7.885, 5.81], [3.98, 8.113, 9.816], [2.998, 0.51, 9.766], [4.1, 3.35, 12.032], [8.932, 0.849, 6.626], [10.363, 8.732, 12.228], [9.318, 9.075, 5.308], [3.603, 5.219, 6.887], [0.397, 2.699, 6.879], [4.455, 2.186, 7.274], [5.073, 0.924, 6.437], [5.026, 3.783, 10.76], [0.708, 4.895, 11.252], [5.297, 2.321, 8.673], [10.45, 8.149, 7.416], [1.056, 3.74, 7.987], [7.748, 8.683, 11.816], [9.045, 8.014, 8.245], [8.076, 9.159, 7.668], [1.614, 5.573, 25.904], [1.871, 4.718, 18.031], [8.609, 5.573, 25.901], [8.886, 8.357, 20.828], [6.668, 4.515, 19.955], [3.524, 5.55, 21.869], [0.077, 4.184, 20.219], [6.782, 0.33, 21.704], [8.602, 2.764, 25.96], [1.608, 0.323, 25.91], [-0.14, 1.615, 25.538], [-0.136, 0.361, 23.955], [3.319, 6.164, 18.471], [8.616, 9.452, 24.441], [8.614, 0.324, 25.912], [-0.14, 3.088, 24.152], [3.361, 6.863, 25.537], [-0.173, 8.254, 16.3], [5.403, 6.702, 21.703], [5.111, 8.013, 25.964], [6.901, 5.221, 21.808], [5.107, 0.323, 25.897], [1.865, 3.223, 19.475], [6.869, 0.356, 23.954], [1.612, 4.201, 24.433], [3.47, 2.308, 18.629], [1.787, 9.721, 22.116], [3.472, 9.592, 16.082], [5.077, 3.184, 19.49], [5.011, 9.652, 22.296], [8.607, 4.198, 24.435], [6.847, 5.609, 23.955], [-0.23, 5.431, 21.743], [3.364, 0.52, 21.754], [1.71, 7.53, 18.474], [5.104, 4.203, 24.437], [1.614, 2.765, 25.961], [8.381, 6.596, 21.646], [1.611, 8.015, 25.963], [8.593, 7.438, 19.032], [0.257, 7.301, 21.051], [5.103, 1.485, 20.917], [6.866, 8.334, 24.152], [6.768, 9.277, 20.313], [5.107, 5.571, 25.915], [8.463, 9.68, 22.32], [3.349, 0.354, 23.949], [8.648, 4.203, 22.334], [5.112, 9.444, 24.434], [5.104, 2.763, 25.961], [1.659, 4.782, 22.32], [3.362, 8.33, 24.144], [4.935, 7.555, 18.734], [3.356, 1.614, 25.531], [1.848, 8.481, 16.57], [3.358, 3.077, 24.136], [7.899, 1.59, 20.832], [6.861, 6.862, 25.539], [-0.136, 8.334, 24.142], [-0.134, 5.61, 23.95], [6.854, 3.083, 24.142], [1.513, 8.747, 20.171], [-0.136, 6.867, 25.533], [1.613, 9.451, 24.435], [3.366, 5.606, 23.953], [4.939, 8.287, 20.631], [3.456, 9.725, 20.124], [3.055, 6.782, 16.45], [6.857, 1.617, 25.533], [8.616, 8.013, 25.964], [5.084, 4.263, 22.324], [3.465, 4.561, 20.114], [9.281, 10.207, 14.763], [-0.248, 5.911, 17.516], [4.723, 4.745, 17.884], [3.07, 7.154, 20.675], [2.212, 2.004, 21.133], [1.441, 9.977, 18.056], [8.67, 4.925, 14.017], [8.603, 2.834, 18.823], [-0.241, 1.349, 21.706], [6.193, 2.298, 18.115], [7.188, 9.303, 16.092], [5.91, 3.543, 16.126], [-0.264, 9.658, 20.101], [5.307, 8.141, 14.965], [6.726, 6.154, 17.87], [8.57, 8.919, 17.604], [2.704, 4.254, 15.876], [9.346, 0.452, 17.473], [2.8, 0.885, 14.499], [4.86, 0.066, 18.0], [0.84, 0.94, 15.956]]}, "run_times": ["melt and quench of 2 cells with the learned potential PET-MAD, 64 runs (165 atoms): 3,746 to 5,618 s each on 4 vCPUs (AMD EPYC).", "r²SCAN relaxation, 124 runs (165 atoms): 135 to 843 s each on 16 vCPUs (AMD EPYC, Intel Xeon).", "HSE06 single point, 4 runs (165 atoms): 507 to 550 s each on 16 vCPUs (AMD EPYC)."]}